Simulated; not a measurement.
{"material": "amorphous Ga₂O₃", "defect": "Cl in place of O", "method": "These results are calculated by density functional theory, in the hybrid HSE06 unless a key names another functional. The film is modelled by 6 periodic cells, with no surface, which were chosen from 8 for a low energy and a wide gap. First the learned potential PET-MAD-S 1.6 quenched them from the melt at about 50 K/ps, with springs to keep hot anions from pairing. r²SCAN then aged each by keeping whichever of over 100 local disturbances lowered it, and r²SCAN+rVV10 relaxed it to zero stress. Plain r²SCAN then relaxed its atoms once more. Each site is a random O atom of a cell. The film only relaxes about the defect, and isn't melted or annealed with it, so an impurity that was there during growth may be bonded otherwise. Our plane-wave PAW DFT code relaxed each charge at fixed volume and spin, first in r²SCAN (500 eV) from distorted starts and from the neighbouring charges' structures, and then in HSE06 (450 eV) from the best of those, at the k-point (¼, ¼, ¼), with Γ too for the band edges. Spin–orbit coupling and zero-point motion are left out. Charged cells have Kumagai and Oba's correction, and vertical levels that of Gake et al., both in our own code, with the film's dielectric constants from perturbation theory in r²SCAN, at Γ in one to three of its cells.", "known_error": "In our tests, mostly on vacancies, H and main-group guests in oxides and nitrides, a site's thermodynamic level in HSE06 moved by 0.05 eV in VASP at the same structures (root mean square), by 0.2 in a cell four times as large, and by 0.2 with 60% more starts, which moved a mean of six sites by 0.1. Most hardly moved, and a few by 1 eV or more. Those starts moved HSE06's vertical levels by 0.4 eV, and formation energies in both HSE06 and r²SCAN by 0.2, apart from two sites in Si₃N₄. Where we compared them, HSE06's gaps of such cells lay from about 1.5 eV under measured ones (SiO₂ and AlN) to about 1 over (Nb₂O₅), so whether a level near an edge is in a real film's gap isn't settled.", "check_against_measurements": "In HSE06, eleven vertical levels in amorphous oxides were 0.9 eV from measured absorption, photoemission and detrapping energies (root mean square), which misses our bar of 0.6, though an absorption also has the attraction that these leave out. The error in a change was 1.2 eV, against 2.1 for predicting none. HSE06's thermodynamic levels in two silicate glasses failed against redox potentials in melts: under 80% of pairs were in order, and changes were worse than predicting none. A melt compensates each charge and these cells don't, and the errors follow the defect's charge, by about 1 eV for each unit.", "definitions": "A level is the Fermi level at which two relaxed charges are equal in energy, whatever barrier lies between them. A vertical level keeps the atoms of its first charge, and has no attraction between electron and hole. Each method's edges are its own highest filled and lowest empty levels of the same cell with nothing added. They can be tail states, and they and the film's own traps can lie on the miscoordinated atoms that a fast quench leaves. U is the level at which a charge gains an electron less that at which it loses one. It is given only at sites where every carrier is on or beside the defect, so its mean needn't be the difference of the mean levels. A carrier counts as spread if under about half of it lies in a sphere of 15 atoms' volume. So small a cell can't hold a shallow, hydrogen-like state. A state with no unpaired electron is spin-restricted. Each method has its own state of each charge, which is the lowest that it found, except that one with a spread carrier has to be 0.7 eV lower to count, and one with a carrier trapped elsewhere 0.5 eV. Charges that weren't tried can be lower, as the film itself can trap further carriers. A bond is any contact within 0.45 Å of the covalent radii's sum that no third atom bridges at over 80°. Formation energies have the Fermi level at the method's own valence edge, and exchange atoms with Cl₂ molecules and O₂ molecules. They leave out what the glass itself gained, where undoing the defect shows a gain. An atom's spin or share is that in its Voronoi cell.", "charges_tried": ["+1", "0", "−1"], "site": "5 of 6", "place_angstrom": [2.81, 5.82, 2.65], "bonds_of_the_O_that_was_there_in_r2scan": "Ga at 1.94, Ga at 1.95, Ga at 2.08, Ga at 2.24 Å", "the_host_cells_atoms_by_number_of_bonds_in_r2scan": {"Ga": {"4": 17, "5": 22, "6": 3}, "O": {"2": 1, "3": 54, "4": 8}}, "structure_before_relaxing_made_from_the_r2scan_host": {"lattice_angstrom": [[10.882, 0.037, -0.084], [0.038, 10.499, -0.013], [-0.081, -0.012, 10.532]], "positions_angstrom": {"Ga1": [6.39, 2.27, 8.42], "Ga2": [7.03, 3.82, 4.78], "Ga3": [2.25, 4.35, 4.91], "Ga4": [0.13, 8.71, 8.74], "Ga5": [3.5, 2.39, 10.21], "Ga6": [4.71, 9.32, 2.86], "Ga7": [4.74, 5.57, 3.38], "Ga8": [6.81, 8.85, 5.44], "Ga9": [7.49, 9.39, 2.06], "Ga10": [9.65, 9.71, 4.56], "Ga11": [5.75, 0.45, 0.28], "Ga12": [3.3, 2.16, 6.96], "Ga13": [8.71, 1.4, 6.09], "Ga14": [9.72, 4.22, 1.78], "Ga15": [6.18, 3.78, 1.15], "Ga16": [8.01, 6.52, 3.33], "Ga17": [10.08, 4.19, 5.67], "Ga18": [5.25, 7.58, 8.38], "Ga19": [0.63, 6.13, 3.08], "Ga20": [3.73, 9.44, 6.24], "Ga21": [4.33, 2.37, 3.46], "Ga22": [3.18, 7.29, 1.44], "Ga23": [5.77, 1.2, 5.47], "Ga24": [9.52, 2.74, 8.77], "Ga25": [3.07, 5.84, 9.56], "Ga26": [6.02, 7.25, 0.77], "Ga27": [4.87, 4.76, 6.8], "Ga28": [2.9, 10.19, 8.76], "Ga29": [0.58, 1.2, -0.06], "Ga30": [8.49, 0.08, 9.2], "Ga31": [8.65, 1.69, 1.49], "Ga32": [2.4, 0.4, 1.94], "Ga33": [0.32, 1.85, 3.88], "Ga34": [8.45, 7.88, 9.49], "Ga35": [7.88, 5.08, 9.71], "Ga36": [0.38, 5.89, -0.16], "Ga37": [10.35, 8.97, 1.28], "Ga38": [7.83, 6.4, 6.58], "Ga39": [0.29, 7.05, 6.09], "Ga40": [1.63, 9.01, 3.83], "Ga41": [1.24, 3.59, 8.26], "Ga42": [2.48, 4.13, 1.76], "O43": [3.3, 8.77, 4.62], "O44": [4.2, 0.75, 2.54], "O45": [6.68, 0.57, 9.2], "O46": [1.09, 10.23, 9.18], "O47": [3.31, 4.25, 0.1], "O48": [1.93, 6.86, 0.17], "O49": [5.47, 10.03, 6.07], "O50": [6.59, 7.87, 9.62], "O51": [7.78, 3.4, 8.97], "O52": [6.71, 4.86, 6.34], "O53": [6.95, 1.89, 6.66], "O54": [4.81, 3.92, 2.36], "O55": [4.06, 1.87, 5.28], "O56": [8.02, 7.46, 4.92], "O57": [10.19, 2.4, 2.28], "O58": [9.59, 5.05, 0.06], "O59": [0.23, 2.86, 9.76], "O60": [0.67, 10.34, 1.18], "O61": [6.36, 7.61, 6.83], "O62": [7.96, 3.42, 1.56], "O63": [9.43, 1.32, -0.16], "O64": [10.18, 0.94, 4.99], "O65": [4.86, 3.08, 7.71], "O66": [0.5, 3.53, 4.64], "O67": [2.97, 9.03, 2.12], "O68": [3.84, 8.72, 7.99], "O69": [7.64, 7.46, 1.82], "O70": [0.21, 8.63, 5.06], "O71": [11.5, 7.93, 2.47], "O72": [10.33, 7.66, 10.18], "O73": [4.34, 5.92, 8.11], "O74": [3.88, 0.43, 10.1], "O75": [8.68, 3.15, 5.12], "O76": [9.2, 9.07, 8.25], "O77": [1.01, 7.71, 7.57], "O78": [4.12, 4.98, 5.07], "O79": [0.69, 4.83, 1.65], "O80": [2.37, 3.75, 6.66], "O81": [9.24, 1.18, 7.84], "O82": [6.21, 2.33, 4.04], "O83": [9.22, -0.9, 2.78], "O84": [6.7, 5.23, 3.6], "O85": [6.5, 5.37, 0.25], "O86": [10.45, 3.56, 7.34], "O87": [1.27, 6.02, 4.84], "O88": [5.7, 9.27, 1.15], "O89": [4.94, 7.18, 2.47], "O90": [2.6, 3.2, 3.38], "O91": [2.5, 2.25, 8.68], "O92": [1.51, 0.41, 3.61], "O93": [8.66, 9.34, 0.27], "O94": [6.35, 9.35, 3.68], "O95": [9.68, 5.94, 6.08], "O96": [2.8, 0.35, 7.02], "O97": [7.14, 0.73, 1.64], "O98": [4.34, 7.11, -0.1], "O99": [8.36, 6.29, 8.43], "O100": [9.62, 5.59, 3.08], "O101": [5.41, 2.44, 10.53], "O102": [2.17, 1.97, 0.94], "O103": [1.34, 5.28, 8.9], "O104": [8.18, 10.11, 5.59], "Cl105": [2.81, 5.82, 2.65]}}, "gap_in_hse06_ev": 3.75, "gap_in_r2scan_ev": 2.52, "levels": [{"charges": "+1/0", "above_valence_edge_in_hse06_ev": 3.96, "below_conduction_edge_in_hse06_ev": -0.21, "above_valence_edge_in_r2scan_ev": 2.86, "notes_on_hse06": ["Here it lies above the conduction edge, so charge 0 is at best metastable.", "Here a carrier lies mainly on the film's atoms beyond the defect's first neighbours at charge 0, in a trap that the film has anyway or that the defect made."]}, {"charges": "0/−1", "above_valence_edge_in_hse06_ev": 2.88, "below_conduction_edge_in_hse06_ev": 0.88, "above_valence_edge_in_r2scan_ev": 2.0, "notes_on_hse06": ["Here a carrier lies mainly on the film's atoms beyond the defect's first neighbours at charge 0 and −1, in a trap that the film has anyway or that the defect made."]}, {"charges": "+1/−1", "above_valence_edge_in_hse06_ev": 3.42, "below_conduction_edge_in_hse06_ev": 0.33, "above_valence_edge_in_r2scan_ev": 2.43, "notes_on_hse06": ["Here a carrier lies mainly on the film's atoms beyond the defect's first neighbours at charge −1, in a trap that the film has anyway or that the defect made."]}], "states_in_hse06": [{"charge": "+1", "unpaired_electrons": 0, "lowest_of_the_charges_tried_at_fermi_levels": "below 3.42 eV", "formation_energy_in_hse06_ev": -0.01, "formation_energy_in_r2scan_ev": 0.9, "correction_included_in_hse06_ev": 0.25, "bonds_of_the_added_Cl": "Ga at 2.31, Ga at 2.50, Ga at 2.69, Ga at 2.69 Å", "other_minima": [{"uncorrected_energy_over_this_in_hse06_ev": 0.05, "unpaired_electrons": 0}, {"uncorrected_energy_over_this_in_hse06_ev": 0.19, "unpaired_electrons": 0}], "unpaired_electrons_tried_in_either_method": [0], "starts": {"HSE06": 3, "r²SCAN": 7}, "largest_force_ev_per_angstrom": 0.013, "relaxed_positions_of_atoms_that_moved_over_0.15_angstrom": {"Ga2": [7.12, 3.79, 5.01], "Ga4": [0.05, 8.79, 8.63], "Ga6": [4.57, 9.56, 2.96], "Ga7": [5.06, 5.44, 3.47], "Ga10": [9.42, 9.58, 4.49], "Ga17": [10.23, 4.31, 5.61], "Ga19": [0.39, 6.17, 3.16], "Ga21": [4.45, 2.42, 3.54], "Ga22": [3.29, 7.45, 1.36], "Ga23": [5.97, 1.14, 5.52], "Ga24": [9.57, 2.84, 8.67], "Ga25": [3.15, 5.74, 9.68], "Ga27": [4.74, 4.66, 6.85], "Ga33": [0.2, 1.68, 3.97], "Ga35": [8.02, 5.04, 9.92], "Ga36": [0.41, 6.06, -0.23], "Ga38": [7.71, 6.21, 6.89], "Ga39": [-0.03, 7.06, 6.11], "Ga42": [2.24, 3.77, 1.64], "O43": [3.3, 9.08, 4.52], "O47": [3.38, 4.17, 0.21], "O48": [2.0, 6.46, 0.6], "O52": [6.63, 4.75, 6.55], "O53": [7.03, 2.04, 6.72], "O54": [5.05, 3.89, 2.44], "O56": [8.32, 7.96, 4.65], "O57": [10.12, 2.33, 2.4], "O58": [9.76, 5.13, 0.2], "O62": [8.03, 3.38, 1.42], "O64": [10.16, 0.72, 5.08], "O66": [0.66, 3.17, 4.87], "O71": [11.26, 7.97, 2.45], "O72": [10.45, 7.79, 10.12], "O75": [8.83, 3.18, 5.18], "O77": [0.81, 7.63, 7.55], "O78": [4.22, 4.87, 5.05], "O79": [0.71, 4.67, 2.05], "O80": [2.55, 3.86, 6.71], "O82": [6.33, 2.35, 4.13], "O83": [9.13, -0.63, 2.67], "O84": [6.86, 5.37, 3.95], "O86": [10.52, 3.81, 7.36], "O87": [0.69, 5.63, 5.07], "O89": [4.88, 6.81, 2.24], "O90": [2.77, 3.33, 3.35], "O94": [6.19, 9.21, 3.68], "O95": [9.32, 5.99, 6.05], "O98": [4.26, 7.23, -0.25], "O99": [8.41, 6.28, 8.63], "O104": [7.91, 10.39, 5.41], "Cl105": [2.62, 6.57, 3.61]}}, {"charge": "0", "unpaired_electrons": 1, "carriers": "some trapped elsewhere in the film", "formation_energy_in_hse06_ev": 3.95, "formation_energy_in_r2scan_ev": 3.76, "bonds_of_the_added_Cl": "Ga at 2.40, Ga at 2.42, Ga at 2.54 Å", "shortest_new_or_shortened_unbridged_contacts_between_the_films_cations": ["Ga22–Ga28 at 2.78 Å"], "atoms_with_most_spin": [{"atom": "Ga22", "spin": 0.4, "from_the_added_atom_angstrom": 3.2, "bonds": "O at 1.81, O at 1.88, O at 1.89, Ga at 2.78 Å"}, {"atom": "Ga28", "spin": 0.13, "from_the_added_atom_angstrom": 6.0, "bonds": "O at 1.87, O at 1.89, O at 1.91, O at 1.95, Ga at 2.78 Å"}], "other_minima": [{"uncorrected_energy_over_this_in_hse06_ev": 0.31, "unpaired_electrons": 1, "carriers": "some spread over the cell"}], "unpaired_electrons_tried_in_either_method": [1], "starts": {"HSE06": 4, "r²SCAN": 12}, "largest_force_ev_per_angstrom": 0.048, "relaxed_positions_of_atoms_that_moved_over_0.15_angstrom": {"Ga2": [7.11, 3.74, 4.93], "Ga4": [0.01, 8.82, 8.64], "Ga6": [4.7, 8.86, 2.95], "Ga7": [5.05, 5.49, 3.52], "Ga11": [5.63, 0.51, 0.48], "Ga22": [2.91, 8.33, 0.37], "Ga32": [2.49, 0.51, 1.96], "Ga36": [0.34, 5.98, -0.3], "Ga42": [2.27, 3.86, 1.65], "O44": [4.29, 1.0, 2.25], "O46": [0.98, 10.34, 9.04], "O54": [4.98, 3.96, 2.42], "O84": [6.9, 5.17, 3.76], "O89": [5.3, 7.08, 2.63], "Cl105": [2.87, 6.11, 2.67]}}, {"charge": "−1", "unpaired_electrons": 0, "carriers": "some trapped elsewhere in the film", "lowest_of_the_charges_tried_at_fermi_levels": "above 3.42 eV", "formation_energy_in_hse06_ev": 6.83, "formation_energy_in_r2scan_ev": 5.76, "correction_included_in_hse06_ev": 0.07, "bonds_of_the_added_Cl": "Ga at 2.28, Ga at 2.53, Ga at 2.68 Å", "shortest_new_or_shortened_unbridged_contacts_between_the_films_cations": ["Ga22–Ga28 at 2.43 Å"], "trapped_pairs": [{"what": "a pair of electrons", "mainly_on": [{"atom": "Ga22", "share": 0.28, "from_the_added_atom_angstrom": 3.5, "bonds": "O at 1.86, O at 1.95, O at 1.95, Ga at 2.43 Å"}, {"atom": "Ga28", "share": 0.17, "from_the_added_atom_angstrom": 6.0, "bonds": "O at 1.94, O at 1.95, O at 2.04, O at 2.07, Ga at 2.43 Å"}, {"atom": "O46", "share": 0.1, "from_the_added_atom_angstrom": 6.6, "bonds": "Ga at 1.81, Ga at 1.91, Ga at 2.04 Å"}]}], "other_minima": [{"uncorrected_energy_over_this_in_hse06_ev": 0.12, "unpaired_electrons": 0}], "unpaired_electrons_tried_in_either_method": [0, 2], "starts": {"HSE06": 2, "r²SCAN": 25}, "largest_force_ev_per_angstrom": 0.015, "relaxed_positions_of_atoms_that_moved_over_0.15_angstrom": {"Ga2": [7.11, 3.74, 5.04], "Ga4": [-0.05, 8.93, 8.58], "Ga6": [4.61, 8.81, 2.91], "Ga7": [5.11, 5.49, 3.57], "Ga10": [9.49, 9.59, 4.48], "Ga11": [5.61, 0.5, 0.43], "Ga12": [3.29, 2.0, 6.96], "Ga17": [10.23, 4.3, 5.54], "Ga19": [0.46, 6.14, 3.08], "Ga22": [2.77, 8.34, 0.22], "Ga24": [9.54, 2.87, 8.65], "Ga25": [3.13, 5.73, 9.79], "Ga27": [4.71, 4.57, 6.89], "Ga28": [2.81, 9.89, 8.89], "Ga33": [0.25, 1.69, 3.93], "Ga35": [7.96, 5.08, 9.87], "Ga36": [0.35, 6.11, -0.39], "Ga37": [10.27, 9.09, 1.21], "Ga38": [7.74, 6.15, 6.83], "Ga39": [0.0, 7.09, 6.04], "Ga42": [2.23, 3.73, 1.67], "O44": [4.26, 0.99, 2.24], "O46": [0.85, 10.46, 8.92], "O47": [3.35, 4.17, 0.25], "O48": [1.9, 6.7, 0.39], "O52": [6.62, 4.69, 6.58], "O54": [5.08, 3.97, 2.51], "O55": [4.11, 1.73, 5.27], "O56": [8.37, 7.95, 4.61], "O58": [9.71, 5.18, 0.14], "O60": [0.74, 10.3, 1.03], "O61": [6.47, 7.49, 6.71], "O64": [10.21, 0.76, 5.06], "O65": [4.8, 2.91, 7.78], "O66": [0.64, 3.27, 4.74], "O68": [3.83, 8.48, 7.77], "O71": [11.26, 7.97, 2.44], "O72": [10.33, 7.83, 10.06], "O73": [4.4, 5.74, 8.26], "O74": [3.91, 0.53, 9.98], "O75": [8.82, 3.15, 5.19], "O76": [8.99, 9.17, 8.18], "O77": [0.64, 7.62, 7.6], "O79": [0.69, 4.66, 1.9], "O80": [2.53, 3.76, 6.64], "O83": [9.16, -0.59, 2.66], "O84": [6.94, 5.33, 4.01], "O86": [10.51, 3.78, 7.3], "O87": [0.81, 5.73, 5.0], "O89": [5.2, 7.02, 2.58], "O90": [2.77, 3.22, 3.35], "O95": [9.37, 5.96, 5.97], "O96": [2.82, 0.22, 7.14], "O104": [8.01, 10.32, 5.44], "Cl105": [2.74, 6.22, 3.06]}}]}